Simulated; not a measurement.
{"formula": "Ta2BAs", "space_group": "P6_3/mmc", "property": "relaxed structure and formation energy", "method": {"name": "r²SCAN", "program": "dft", "known_error": "On compounds other than oxides and halides in our tests, it missed measured formation enthalpies by 0.06 eV per atom and volumes by 1.6% on average. Its competing phases and elements may have used any of our builds. Put on one zero, their energies agreed within 0.13 meV per atom in nine of ten, but about one magnetic run in fifty ended in another state."}, "notes": ["A learned potential took the relaxation's first steps, and DFT finished it. No distortion of lower symmetry was looked for, except any that an order of spins or orbitals brings, so the crystal may be unstable against one.", "The values with spin–orbit coupling rest on a further run, with no atom moved. All the others leave it out.", "The hull is built from a list of measured and predicted phases of these elements, in the same method. Most of those were relaxed by a learned potential and then loosely by DFT, which in a few left the potential's cell as it was.", "In our tests the cohesive energies of 22 transition metals missed by 0.4 eV per atom on average, and a compound carries its elements' errors in proportion.", "The states at the Fermi level are averaged over about 0.1 eV.", "Our list of phases has no other structure of this formula, so none was compared."], "values": {"formation_energy_eV_per_atom": -0.766, "energy_above_hull_meV_per_atom": 0, "cohesive_energy_eV_per_atom": 7.01, "band_gap_eV": 0.0, "states_at_fermi_level_per_eV_per_atom": 0.2, "unenhanced_sommerfeld_coefficient_mJ_per_K2_per_mol_of_atoms": 0.48, "density_g_per_cm3": 12.64, "volume_Å3_per_atom": 14.7, "magnetic_order": "none", "formation_energy_with_spin_orbit_eV_per_atom": -0.768, "band_gap_with_spin_orbit_eV": 0.0, "states_at_fermi_level_with_spin_orbit_per_eV_per_atom": 0.2, "dimensions_of_bonding": 3, "is_polar": false, "nearest_neighbours_Å": {"Ta–B": 2.28, "Ta–As": 2.65}, "neighbours": {"Ta": "3 B at 2.28 Å, 3 As at 2.65 Å and 10 Ta (3 at 3.07, 6 at 3.38 and 1 at 3.58 Å) [TaB₃As₃ octahedron, angles 79 to 95°]", "B": "6 Ta at 2.28 Å", "As": "6 Ta at 2.65 Å"}, "lowest_mixture_of_other_formulas": [{"formula": "Ta3BAs2", "space_group": "P6_3/mmc", "share_of_atoms": 0.75, "formation_energy_eV_per_atom": -0.727, "structure_is_from": "our own calculations"}, {"formula": "TaB", "space_group": "Cmcm", "share_of_atoms": 0.25, "formation_energy_eV_per_atom": -0.884, "structure_is_from": "the Materials Project"}], "energy_above_that_mixture_meV_per_atom": 0}, "structure": {"cell": {"a": 3.377, "c": 11.905}, "sites": [["Ta", "4f", "1/3", "2/3", 0.5996], ["B", "2a", 0, 0, 0], ["As", "2c", "1/3", "2/3", 0.25]], "relaxed_in": "r²SCAN", "before_relaxation": {"source": "a calculated one from the Open Quantum Materials Database", "space_group": "P6_3/mmc", "cell": {"a": 3.378, "c": 12.054}, "sites": [["Ta", "4f", "1/3", "2/3", 0.5993], ["B", "2a", 0, 0, 0], ["As", "2c", "1/3", "2/3", 0.25]]}}, "notes_on_the_results": {"notes": ["Through its 3 As, Ta shares a face with 1 Ta, and corners with 12 Ta (Ta–As–Ta 79 to 137°). That count leaves out B.", "The formation energy is relative to bcc Ta, α-rhombohedral B and black As (not its usual form).", "The relaxed crystal is itself among the listed phases, one from OQMD.", "No lower state came from starting with parallel spins.", "Its electrons could fill whole bands, but these overlap the next by at least 1.23 eV."]}, "run_times": {"relaxation_and_ground_state": ["The learned potential PET-MAD, first guess at the structure, which DFT may not use (8 atoms): 12 s on 4 vCPUs (AMD EPYC).", "r²SCAN single point, 5 runs (8 atoms): from 7 s (363 k-points, light settings) to 15 s (1,125 k-points) on 4 vCPUs (AMD EPYC), summing to 52 s.", "r²SCAN relaxation (8 atoms, 484 k-points, 6 steps): 20 s on 4 vCPUs (AMD EPYC).", "r²SCAN single point with band energies (8 atoms, 576 k-points, bands at 180 k-points): 22 s on 4 vCPUs (AMD EPYC).", "r²SCAN single point with density of states (8 atoms, 243 k-points, 1,944-point k-mesh for the density of states): 10 s on 4 vCPUs (AMD EPYC).", "r²SCAN+SOC single point with density of states (8 atoms, 243 k-points, 1,944-point k-mesh for the density of states): 15 s on 16 vCPUs (AMD EPYC).", "Together these used 12 vCPU-minutes."]}}